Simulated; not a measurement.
{"formula": "Sc6MnBi2", "space_group": "P-62m", "property": "electric field gradients and quadrupole couplings", "method": {"name": "r²SCAN", "program": "dft", "known_error": "In our tests on 74 crystals, none a known magnet or with a U, 83 quadrupole couplings lay typically 10% from the measured ones, but small ones can be far off, and in four salts with nearly degenerate d orbitals Fe's Mössbauer splittings were mostly 1.6 to 3 times too large."}, "notes": ["The gradients are for atoms at rest. Vzz is the tensor's principal value of largest size. A coupling is the size of eQVzz/h, for the isotope's tabulated quadrupole moment Q (Stone, IAEA, INDC(NDS)-0833, 2021, and for Bi arXiv:2503.19488). A site's number counts its element's sites in the structure's order. The gradients are calculated with harder PAW data than usual, which can change the gradients at elements other than Bi by about a tenth.", "Spin–orbit coupling is left out, which can move the gradients at and beside Bi. In our tests it moved some heavy elements' by next to nothing, and Bi's in Bi₂Se₃ by over half.", "The gradients are those of the magnetic state, whose order, uneven filling of the orbitals or slight distortion can give a site a gradient or an asymmetry that the structure's symmetry forbids. Where it makes a site's atoms differ, the largest is given. An NQR line leaves out the hyperfine field of that order, which would split it.", "The remaining notes are on the crystal's structure and ground state.", "r²SCAN can give a metal moments that are too large, or that the real one lacks, and can choose the wrong order."], "caution": "Some of these results are doubtful; see the notes after them.", "structure": {"cell": {"a": 7.689, "c": 4.181}, "sites": [["Sc", "3f", 0.3941, 0, 0], ["Sc", "3g", 0.7669, 0, 0.5], ["Mn", "1a", 0, 0, 0], ["Bi", "2d", "1/3", "2/3", 0.5]], "relaxed_in": "r²SCAN", "starting_structure": "a calculated one, made by putting other elements into a structure from the Materials Project or the Crystallography Open Database and relaxing it with the learned potential PET-OMat"}, "values": {"sites": {"Sc1": {"Vzz_1e21_V_per_m2": -2.88, "asymmetry": 0.29, "isotope": "45Sc", "quadrupole_coupling_size_MHz": 15.3, "highest_NQR_line_MHz": 3.25}, "Sc2": {"Vzz_1e21_V_per_m2": 1.43, "asymmetry": 0.07, "isotope": "45Sc", "quadrupole_coupling_size_MHz": 7.6, "highest_NQR_line_MHz": 1.63}, "Mn": {"Vzz_1e21_V_per_m2": -0.21, "asymmetry": 0.0, "isotope": "55Mn", "quadrupole_coupling_size_MHz": 1.69, "highest_NQR_line_MHz": 0.506}, "Bi": {"Vzz_1e21_V_per_m2": 4.24, "asymmetry": 0.0, "Vzz_axis": "along c", "isotope": "209Bi", "quadrupole_coupling_size_MHz": 43.2, "highest_NQR_line_MHz": 7.2}}}, "ground_state": {"method": "r²SCAN", "program": "dft", "energy_above_hull_meV_per_atom": 0, "magnetic_order": "ferrimagnetic"}, "notes_on_the_results": {"notes": ["By Löwdin's projections, Bi's p orbital along the axis of Vzz holds 1.38 electrons, and the two across it 1.39 each on average. These counts move charge from anions to cations, so they compare only between sites with like neighbours, and to about 0.03 electron. In our tests an imbalance of under 0.2 electron followed the gradient poorly.", "At Sc1, Sc2 and Mn, a coarser mesh of k-points may change the gradient by up to a quarter, or by 0.04 × 10²¹ V/m² where it is small."]}, "run_times": {"this_property": ["r²SCAN single point with electric field gradients, 2 runs (9 atoms, spin-polarised, 800 eV cutoff): 2.5 min (1,215 k-points) and 3.6 min (2,420 k-points) on 16 vCPUs (AMD EPYC).", "r²SCAN single point (9 atoms, 588 k-points, spin-polarised): 2.1 min on 4 vCPUs (AMD EPYC).", "Together these used 1.8 vCPU-hours."]}}